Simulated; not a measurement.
{"formula": "LiSn2As2", "space_group": "R-3m", "property": "relaxed structure and ground state", "method": {"name": "HSEsol", "program": "dft", "in_general": "The crystal is relaxed with density functional theory in a plane-wave PAW code, using HSEsol, a hybrid of PBEsol with a quarter of exact exchange at short range, with spin. DFT starts from a learned potential's guess (PET-MAD or PET-OMat) where that lies near the starting structure, and from the starting structure too where the guess goes far. A few collinear magnetic orders are tried wherever a moment survives, and the relaxation keeps the starting symmetry unless such an order lowers it. All this is at 0 K, for perfectly ordered crystals, without zero-point energy, spin–orbit coupling, a Hubbard U or long-range dispersion forces. Here r²SCAN relaxes each crystal first and searches its magnetic orders. HSEsol then relaxes it again on a coarser k-mesh, and its energy is corrected to the usual mesh by the change that r²SCAN shows between the two. In HSE06, where we tested it, that leaves an error of about 2 meV per atom in an insulator, and up to 20 in a metal. Where both functionals give a crystal no moments and a gap of over 0.15 eV, and r²SCAN shows that the coarser mesh displaces its structure, that is corrected in the same way.", "caveats": ["HSEsol keeps HSE06's screening length, which HSE06's authors chose partly by its agreement with 13 solids' measured band gaps.", "The real crystal has Sn in place of some of this Li. This is the ideal LiSn₂As₂."]}, "notes": ["HSEsol began from r²SCAN's result, and ran on a coarser k-mesh. Its energy is corrected to the usual mesh by the change that r²SCAN shows between the two, which in a metal leaves it uncertain by 5 to 20 meV per atom."], "values": {"volume_Å3_per_atom": 22.97, "density_g_per_cm3": 5.7, "formation_energy_eV_per_atom": -0.275, "band_gap_eV": 0.0, "magnetic_order": "none"}, "structure": {"cell": {"a": 3.942, "c": 25.609}, "sites": [["Li", "3a", 0, 0, 0], ["Sn", "6c", 0, 0, 0.2133], ["As", "6c", 0, 0, 0.3997]], "relaxed_in": "HSEsol", "starting_structure": "a calculated one, made by putting other elements into a structure from the Materials Project or the Crystallography Open Database and relaxing it with the learned potential PET-OMat", "before_relaxation": {"space_group": "R-3m", "cell": {"a": 4.015, "c": 26.041}, "sites": [["Li", "3a", 0, 0, 0], ["Sn", "6c", 0, 0, 0.2144], ["As", "6c", 0, 0, 0.3977]]}}, "notes_on_the_results": {"notes": ["Relaxed LiSn₂As₂: space group R-3m, 5 atoms in the primitive cell, 22.97 Å³ per atom, 5.70 g/cm³", "Neighbours: Li has 6 As at 2.84 Å [LiAs₆ octahedron]. Sn has 3 As at 2.66 Å and 3 Sn at 3.30 Å. As has 3 Sn at 2.66 Å and 3 Li at 2.84 Å. The shortest Li–Sn distance is 3.83 Å and Li–Li 3.94 Å.", "Formation energy: −0.275 eV per atom, from bcc Li (space group Im-3m), grey Sn (space group Fd-3m) and black As (space group Cmce; HSEsol puts this form 19 meV per atom lower than grey As).", "Magnetism: no moments.", "r²SCAN had relaxed the crystal to 23.77 Å³ per atom.", "Band gap (HSEsol): none, so it is a metal."]}, "run_times": {"this_calculation": ["The learned potential PET-MAD, first guess at the structure, which DFT may not use (5 atoms): 10 s on 4 vCPUs (Intel Xeon).", "r²SCAN single point, 5 runs (5 atoms): from 4 s (100 k-points, spin-polarised) to 10 s (800 k-points) on 4 vCPUs (AMD EPYC), summing to 29 s.", "r²SCAN relaxation (5 atoms, 392 k-points, 9 steps): 13 s on 4 vCPUs (AMD EPYC).", "r²SCAN relaxation (5 atoms, 800 k-points, 5 steps): 11 s on 16 vCPUs (Intel Xeon).", "HSEsol relaxation (5 atoms, 100 k-points, 8 steps): 2.0 min on 16 vCPUs (AMD EPYC).", "Together these used 38 vCPU-minutes."]}}